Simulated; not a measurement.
{"formula": "Hg3MoSe2F6", "space_group": "P-1", "property": "a calculation that gave no result", "of": {"calculation": "magnetocrystalline anisotropy", "settings": {"functional": "r2SCAN", "self-consistent": false}}, "method": {"name": "magnetocrystalline anisotropy, for the crystal as relaxed in r²SCAN+U (U = 2.7 eV on Mo)", "program": "dft"}, "notes": ["The remaining notes are on the crystal's structure and ground state.", "The gap in r²SCAN+U may be too narrow, but a U on Mo or W can also open a gap in a crystal that is really a metal.", "r²SCAN+U can choose the wrong magnetic order, or give one to a crystal that really has none.", "With a U, an order of the d orbitals can distort a crystal far more than it really does."], "caution": "The crystal's structure or ground state is in some doubt; see the notes after the results.", "structure": {"cell": {"a": 4.856, "b": 7.139, "c": 7.594, "alpha": 117.8, "beta": 101.74, "gamma": 90.01}, "sites": [["Hg", "1a", 0, 0, 0], ["Hg", "1c", 0, 0.5, 0], ["Hg", "1f", 0.5, 0, 0.5], ["Mo", "1g", 0, 0.5, 0.5], ["Se", "2i", 0.3639, 0.8084, 0.1159], ["F", "2i", 0.2112, 0.3621, 0.6581], ["F", "2i", 0.2255, 0.777, 0.6578], ["F", "2i", 0.2341, 0.3994, 0.3008]], "relaxed_in": "r²SCAN+U (U = 2.7 eV on Mo)", "starting_structure": "a calculated one from the Alexandria database"}, "ground_state": {"method": "r²SCAN+U", "program": "dft", "energy_above_hull_meV_per_atom": 0, "magnetic_order": "ferromagnetic", "kind_of_order_is_decided_in_this_method": false}, "notes_on_the_results": {"notes": ["The anisotropy is not settled, since second variation couldn't be solved, and self-consistent runs alone aren't made for an order of so low a symmetry. The finest k-mesh has 96 points, with a smearing of 0.05 eV.", "The remaining notes are on the crystal's structure and ground state.", "The crystal's relaxation began in space group C2/m with 12 atoms in the primitive cell, and didn't keep that symmetry.", "The magnetic order is undecided, since the lowest states are too close to rank with confidence.", "The gap depends on the order: in r²SCAN+U and on the same k-points, another state, with opposed spins and no net moment, has a gap that is 0.09 eV wider."]}, "run_times": {"this_calculation": ["r²SCAN single point with force-theorem magnetic anisotropy, stopped by an error (12 atoms, 45 k-points, spin-polarised): 39 s on 16 vCPUs (Intel Xeon).", "r²SCAN single point (12 atoms, 45 k-points, spin-polarised): 2.2 min on 4 vCPUs (Intel Xeon).", "r²SCAN single point (12 atoms, 96 k-points, spin-polarised): 33 s on 16 vCPUs (Intel Xeon).", "pymatgen, Ewald sums of magnetic dipoles: 1 s on 4 vCPUs (Intel Xeon).", "Together these used 28 vCPU-minutes."]}}